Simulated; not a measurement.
{"material": "amorphous SiO₂/largely crystalline HfO₂ with an oxide layer of 75% Al and 25% Nb", "family": "dipole layers between amorphous silica and largely crystalline hafnia", "design": {"dopant": "Nb", "codopant": "Al", "share": 75}, "added_cations_1e14_per_cm2": {"Al": 5.44, "Nb": 1.81}, "method": "Learned potentials made this structure. NEP89 quenched the two films, and PET-MAD relaxed them, and then, with every mass set to 25 u, melted the middle of the stack at 5000 K, held it at 3200 K for 4.5 ps, cooled it to 1400 K in 9 ps and then to 100 K, and relaxed it. r²SCAN at 500 eV (PAW, Γ point, dipole correction) then relaxed it for up to 12 steps, towards 0.12 eV/Å. Atoms tagged 0 stayed where the potentials put them, and those tagged 2 moved as one body. The undoped stacks' and crystalline oxides' values were calculated beforehand in the DFT code, with the same PAW files. A threshold shift is the vacuum step of a blank, which is the same stack with a layer of HfO₂, less this stack's.", "check_against_measurements": "This method missed its check: for six elements, differences between mean shifts were 0.32 V off, where 0.25 was allowed and predicting no change gives 0.44. That supports a large change's direction, and not its size. The other quantities are unchecked. Measured with Al alone, in other stacks: +40 mV for each 10¹⁴/cm² (Suarez-Segovia et al., IEEE Electron Device Letters), and +0.12 V for 0.56 nm of its oxide (Zheng et al., IEEE Transactions on Electron Devices, 2022). No measured shift was compared for Nb.", "limits": "There is no silicon channel, gate metal or fixed charge, and the layer was put at the interface by hand. The potentials have no explicit long-range electrostatics. PET-MAD's energies favour large dipoles more than r²SCAN's do, so it probably exaggerates differences between layers. The slab's free faces can set its gap. The melt's height is fixed by an assumed volume for each oxide, which the added thickness mostly repeats.", "note": "This is one small glass. Its step scatters from glass to glass by 0.6 to 1.2 V, depending on the layer, so only the mean of many is a prediction. A state's shares are as the DFT code divides it among the atoms, and another division would give other shares.", "zero_of_the_shifts": "The blank only adds HfO₂ to HfO₂, which should shift nothing, yet its vacuum step lies 0.26 ± 0.05 V from that of the stack with no layer, for an unknown cause. So the zero of these shifts is unsure by about that much, and those from the blank were mostly more negative than the measured ones.", "threshold_shift_of_all_cells_V": {"mean": 0.291, "standard_error": 0.074, "cells": 128, "mean_from_the_stack_with_no_layer": 0.556}, "r2SCAN": {"vacuum_step_hafnia_less_silica_eV": -1.938, "slab_gap_eV": 3.237, "highest_filled_state_shares": {"O": 0.95, "Si": 0.0, "Hf": 0.04, "Al": 0.01, "Nb": 0.0}, "lowest_empty_state_shares": {"O": 0.31, "Si": 0.0, "Hf": 0.05, "Al": 0.01, "Nb": 0.64}, "threshold_shift_V": 0.278, "largest_force_left_eV_per_angstrom": 0.095, "dopants": {"Al": {"effective_coordination_number": 4.14, "oxygen_bond_angstrom": 1.786, "share_of_its_oxygens_on_Si": 0.22, "share_of_its_oxygens_on_Hf": 0.56}, "Nb": {"effective_coordination_number": 4.69, "oxygen_bond_angstrom": 1.924, "share_of_its_oxygens_on_Si": 0.0, "share_of_its_oxygens_on_Hf": 0.73}}, "Si_O_Si_bridges": 46, "oxygens_on_one_Si": 4, "O_O_bonds": 0}, "structure_from_the_learned_potentials": {"cell_angstrom": [10.5, 10.5, 29.0], "elements": "O O O O O O Si O O O O Si O Si O O O O O O Si Si O O O Si O O Si Si O O Si O O O Si Si O O O Si O Si O Si O O O O O Si Si Si O O Si Si O Si O Si O Si O O O Si O O O Si O Hf Hf O O Hf O Hf Hf O O Hf O O Hf O O O O O Hf Hf Hf O O O O O O Hf O Hf O O O Hf O Hf O Hf Hf Hf O O Hf O O O O O O Hf O O O O O O O O Hf O O O Hf Hf O O Hf Hf O O Al O O O Al Al Nb O O O O Al O O Nb O O Al Al O O O", "tags": "0111001010010010101010111001010000101100101101000110011100100100110111011222112211222222211111112221222212221112211111212111122211211221212221111111111111111111111111", "positions_angstrom": [[5.513, 0.102, 5.594], [9.538, 0.583, 9.768], [10.401, 6.653, 12.121], [5.952, 7.214, 10.592], [1.048, 9.253, 6.358], [4.401, 6.578, 8.483], [4.321, 3.632, 9.683], [0.268, 1.223, 5.553], [7.392, 0.388, 14.503], [9.171, 1.807, 7.54], [7.974, 6.078, 5.425], [4.675, 2.068, 12.154], [6.774, 4.021, 6.404], [9.333, 6.546, 8.167], [8.39, 0.694, 12.064], [2.059, 8.61, 8.672], [8.87, 8.83, 11.008], [5.366, 3.629, 8.485], [9.297, 6.585, 9.777], [2.837, 3.448, 9.045], [5.006, 7.781, 9.43], [8.251, 4.642, 6.204], [4.228, 4.889, 10.72], [7.841, 6.678, 12.148], [6.01, 1.488, 12.74], [6.03, 10.327, 8.609], [4.247, 4.987, 6.441], [6.855, 10.488, 10.033], [10.263, 1.562, 8.692], [2.408, 8.834, 10.21], [8.074, 7.434, 7.612], [4.642, 2.486, 6.186], [9.298, 1.867, 5.919], [9.106, 3.44, 5.482], [1.257, 0.898, 13.214], [2.879, 0.58, 6.093], [7.542, 1.431, 13.21], [1.387, 6.172, 11.63], [4.71, 0.629, 8.068], [7.489, 8.835, 5.498], [3.588, 0.898, 12.165], [4.408, 0.924, 6.478], [1.958, 7.534, 11.018], [2.01, 0.937, 11.811], [7.22, 0.104, 7.555], [4.066, 5.042, 12.329], [5.75, 8.758, 8.371], [9.016, 5.047, 7.593], [2.831, 7.26, 6.537], [1.738, 2.401, 11.166], [1.753, 10.184, 10.81], [1.318, 0.357, 6.474], [1.547, 7.996, 7.264], [1.503, 3.489, 9.997], [4.313, 3.512, 12.986], [1.221, 4.973, 10.551], [7.268, 7.373, 6.179], [4.265, 6.544, 6.861], [8.018, 2.879, 13.645], [5.257, 3.793, 6.872], [1.049, 0.831, 8.011], [6.275, 7.148, 12.189], [5.643, 7.14, 6.218], [7.098, 10.354, 5.943], [4.855, 2.43, 10.602], [4.02, 8.8, 10.242], [0.276, 7.023, 7.547], [8.388, 10.368, 10.675], [5.247, 6.024, 12.852], [0.185, 3.012, 9.23], [8.124, 0.929, 5.281], [9.1, 7.217, 11.268], [2.4, 4.779, 20.091], [0.479, 1.84, 23.288], [0.48, 7.095, 23.286], [5.732, 2.993, 23.71], [9.258, 9.761, 20.042], [3.8, 6.101, 16.425], [9.233, 8.245, 23.711], [9.23, 9.68, 22.182], [0.394, 0.409, 19.542], [2.191, 9.998, 20.154], [2.224, 8.242, 23.712], [7.479, 7.096, 23.291], [7.479, 0.591, 21.702], [3.979, 0.591, 21.7], [2.23, 4.429, 22.189], [5.73, 8.244, 23.719], [9.23, 5.802, 23.66], [7.396, 9.688, 17.817], [0.338, 3.768, 18.114], [1.956, 5.502, 17.532], [5.586, 8.579, 17.835], [1.489, 7.818, 17.36], [7.574, 0.322, 19.588], [6.108, 3.498, 15.777], [7.483, 3.317, 21.895], [3.979, 5.842, 21.704], [0.482, 5.834, 21.707], [3.576, 7.376, 18.27], [0.481, 3.308, 21.897], [3.979, 7.093, 23.291], [5.726, 0.553, 23.656], [2.228, 9.678, 22.181], [5.078, 2.207, 19.584], [0.479, 8.558, 21.888], [2.232, 5.8, 23.661], [5.731, 4.433, 22.185], [5.856, 7.174, 19.44], [3.744, 0.629, 19.552], [5.351, 9.661, 15.799], [5.729, 9.681, 22.187], [9.233, 4.431, 22.188], [7.398, 5.807, 19.548], [9.978, 1.092, 17.773], [7.338, 4.253, 18.166], [2.241, 3.402, 17.359], [2.177, 1.8, 18.835], [2.227, 2.99, 23.718], [3.924, 1.476, 14.694], [3.98, 3.316, 21.9], [7.819, 8.454, 15.373], [8.201, 6.856, 18.043], [4.118, 5.926, 19.602], [5.726, 9.996, 20.001], [9.228, 0.55, 23.655], [3.98, 8.564, 21.902], [0.479, 0.584, 21.703], [9.206, 4.766, 19.961], [9.137, 1.837, 19.918], [7.478, 5.843, 21.707], [4.148, 10.078, 17.899], [8.396, 0.446, 16.342], [9.23, 2.992, 23.715], [5.728, 5.802, 23.659], [1.008, 9.698, 17.923], [7.48, 1.847, 23.284], [0.629, 5.4, 19.419], [7.479, 8.564, 21.9], [2.228, 0.548, 23.653], [3.978, 1.843, 23.285], [9.022, 2.967, 18.294], [4.303, 2.136, 17.021], [8.662, 2.529, 16.245], [7.786, 3.647, 15.196], [4.29, 4.576, 18.02], [10.014, 10.359, 15.573], [8.318, 5.317, 15.383], [4.055, 0.294, 16.217], [2.166, 1.195, 14.634], [5.691, 3.134, 18.157], [2.646, 7.438, 15.744], [3.324, 4.239, 15.613], [1.416, 2.138, 15.996], [5.597, 7.012, 16.585], [0.804, 0.411, 16.618], [5.736, 4.664, 20.059], [2.354, 10.361, 15.794], [8.557, 6.955, 16.21], [10.342, 7.303, 16.283], [6.124, 8.501, 13.033], [6.491, 9.263, 14.535], [4.524, 3.016, 15.267], [0.631, 7.249, 19.074], [7.164, 1.713, 18.113], [2.559, 5.604, 12.655]]}, "structure_after_r2SCAN": {"cell_angstrom": [10.5, 10.5, 29.0], "elements": "O O O O O O Si O O O O Si O Si O O O O O O Si Si O O O Si O O Si Si O O Si O O O Si Si O O O Si O Si O Si O O O O O Si Si Si O O Si Si O Si O Si O Si O O O Si O O O Si O Hf Hf O O Hf O Hf Hf O O Hf O O Hf O O O O O Hf Hf Hf O O O O O O Hf O Hf O O O Hf O Hf O Hf Hf Hf O O Hf O O O O O O Hf O O O O O O O O Hf O O O Hf Hf O O Hf Hf O O Al O O O Al Al Nb O O O O Al O O Nb O O Al Al O O O", "tags": "0111001010010010101010111001010000101100101101000110011100100100110111011222112211222222211111112221222212221112211111212111122211211221212221111111111111111111111111", "positions_angstrom": [[5.513, 0.102, 5.594], [9.537, 0.588, 9.782], [10.47, 6.68, 12.112], [5.963, 7.163, 10.583], [1.048, 9.253, 6.358], [4.401, 6.578, 8.483], [4.328, 3.582, 9.683], [0.268, 1.223, 5.553], [7.399, 0.109, 14.551], [9.171, 1.807, 7.54], [7.974, 6.078, 5.425], [4.708, 1.994, 12.134], [6.774, 4.021, 6.404], [9.333, 6.546, 8.167], [8.39, 0.584, 12.107], [2.059, 8.61, 8.672], [8.884, 8.793, 10.981], [5.366, 3.629, 8.485], [9.338, 6.552, 9.772], [2.837, 3.448, 9.045], [5.025, 7.767, 9.429], [8.251, 4.642, 6.204], [4.231, 4.834, 10.714], [7.894, 6.596, 12.106], [6.016, 1.39, 12.783], [6.03, 10.327, 8.609], [4.247, 4.987, 6.441], [6.867, 10.475, 10.032], [10.263, 1.562, 8.692], [2.435, 8.758, 10.216], [8.074, 7.434, 7.612], [4.642, 2.486, 6.186], [9.298, 1.867, 5.919], [9.106, 3.44, 5.482], [1.336, 0.811, 13.299], [2.879, 0.58, 6.093], [7.524, 1.219, 13.298], [1.439, 6.106, 11.654], [4.71, 0.629, 8.068], [7.489, 8.835, 5.498], [3.627, 0.816, 12.178], [4.408, 0.924, 6.478], [2.067, 7.375, 10.924], [2.042, 0.834, 11.865], [7.22, 0.104, 7.555], [4.092, 4.937, 12.325], [5.75, 8.758, 8.371], [9.016, 5.047, 7.593], [2.831, 7.26, 6.537], [1.746, 2.252, 11.137], [1.752, 10.042, 10.92], [1.318, 0.357, 6.474], [1.547, 7.996, 7.264], [1.519, 3.408, 10.028], [4.281, 3.401, 12.929], [1.219, 4.848, 10.668], [7.268, 7.373, 6.179], [4.265, 6.544, 6.861], [8.023, 2.616, 13.857], [5.257, 3.793, 6.872], [1.049, 0.831, 8.011], [6.315, 7.017, 12.164], [5.643, 7.14, 6.218], [7.098, 10.354, 5.943], [4.877, 2.355, 10.576], [4.046, 8.792, 10.241], [0.276, 7.023, 7.547], [8.397, 10.336, 10.671], [5.336, 5.858, 12.821], [0.188, 3.001, 9.242], [8.124, 0.929, 5.281], [9.15, 7.191, 11.256], [2.483, 4.246, 20.234], [0.566, 1.276, 23.438], [0.567, 6.531, 23.436], [5.819, 2.429, 23.859], [9.341, 9.227, 20.19], [3.839, 5.657, 16.614], [9.32, 7.681, 23.86], [9.318, 9.116, 22.332], [0.476, -0.119, 19.672], [2.27, 9.439, 20.294], [2.312, 7.679, 23.862], [7.566, 6.532, 23.441], [7.566, 0.027, 21.851], [4.066, 0.027, 21.849], [2.317, 3.865, 22.339], [5.817, 7.68, 23.868], [9.317, 5.238, 23.809], [7.464, 9.206, 17.958], [0.413, 3.234, 18.348], [1.96, 5.022, 17.706], [5.647, 8.127, 18.021], [1.469, 7.3, 17.535], [7.669, -0.202, 19.727], [6.155, 3.036, 16.089], [7.57, 2.753, 22.044], [4.067, 5.278, 21.854], [0.57, 5.27, 21.856], [3.604, 6.858, 18.466], [0.568, 2.744, 22.047], [4.066, 6.529, 23.44], [5.814, -0.011, 23.806], [2.316, 9.114, 22.331], [5.126, 1.688, 19.777], [0.567, 7.994, 22.038], [2.319, 5.236, 23.81], [5.818, 3.869, 22.335], [5.918, 6.647, 19.59], [3.803, 0.096, 19.7], [5.436, 9.312, 15.931], [5.816, 9.117, 22.337], [9.32, 3.867, 22.338], [7.492, 5.314, 19.698], [9.997, 0.563, 17.912], [7.436, 3.776, 18.337], [2.297, 2.926, 17.579], [2.22, 1.271, 19.038], [2.315, 2.426, 23.867], [3.986, 1.104, 14.852], [4.067, 2.752, 22.05], [7.834, 8.152, 15.487], [8.216, 6.417, 18.192], [4.2, 5.426, 19.77], [5.797, 9.446, 20.121], [9.316, -0.014, 23.804], [4.068, 8.0, 22.051], [0.566, 0.02, 21.853], [9.274, 4.243, 20.13], [9.209, 1.305, 20.081], [7.566, 5.279, 21.856], [4.169, 9.575, 18.021], [8.424, -0.015, 16.415], [9.317, 2.428, 23.864], [5.815, 5.238, 23.809], [1.082, 9.218, 18.017], [7.567, 1.283, 23.434], [0.695, 4.896, 19.609], [7.566, 8.001, 22.05], [2.315, -0.016, 23.803], [4.066, 1.279, 23.435], [9.096, 2.452, 18.462], [4.319, 1.663, 17.246], [8.704, 2.081, 16.421], [7.81, 3.251, 15.45], [4.346, 4.104, 18.195], [10.047, 9.953, 15.644], [8.271, 4.946, 15.612], [4.071, -0.163, 16.342], [2.223, 0.878, 14.757], [5.773, 2.671, 18.396], [2.672, 6.982, 15.946], [3.381, 3.788, 15.819], [1.464, 1.706, 16.203], [5.635, 6.595, 16.734], [0.84, -0.057, 16.718], [5.834, 4.121, 20.19], [2.383, 9.966, 15.85], [8.517, 6.606, 16.361], [10.309, 6.896, 16.44], [6.142, 8.322, 13.079], [6.525, 8.98, 14.61], [4.576, 2.545, 15.601], [0.605, 6.744, 19.251], [7.203, 1.239, 18.307], [2.618, 5.565, 12.692]]}, "run_times": ["melt and quench of 2 cells with the learned potential PET-MAD, 64 runs (166 atoms): 2,433 to 7,485 s each on 4 vCPUs (AMD EPYC, Intel Xeon).", "r²SCAN relaxation, 128 runs (166 atoms): 93 to 1,123 s each on 16 vCPUs (AMD EPYC, Intel Xeon).", "HSE06 single point, 4 runs (166 atoms): 483 to 681 s each on 16 vCPUs (AMD EPYC)."]}